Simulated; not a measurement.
{"formula": "SrAuScS3", "space_group": "P2_1/m", "property": "plasma frequency and Fermi velocity", "method": {"name": "r²SCAN", "program": "The DFT code and BoltzTraP2 26.3.1", "known_error": "In our tests on 28 metals, its plasma frequencies missed the measured ones by 13% in the median and were mostly too high, most of all in the magnets Fe and FeSn, at 1.7 and 2.6 times the measured."}, "notes": ["BoltzTraP2 interpolated the bands from 4488 irreducible k-points. The sums over the Fermi surface are at 300 K, without spin–orbit coupling. The plasma frequency is Drude's, unscreened. All electrons are taken to have one mean free path λ, which isn't calculated. Correlations that make electrons heavier are left out.", "The remaining notes are on the crystal's structure and ground state.", "The ground state's two gaps alone don't show whether spin–orbit coupling has inverted the bands."], "caution": "Some of these results are doubtful; see the notes after them.", "structure": {"cell": {"a": 7.937, "b": 3.82, "c": 9.042, "beta": 106.28}, "sites": [["Sr", "2e", 0.2051, 0.25, 0.2212], ["Au", "2e", 0.1205, 0.25, 0.536], ["Sc", "2e", 0.6764, 0.25, 0.1602], ["S", "2e", 0.1056, 0.25, 0.8586], ["S", "2e", 0.5562, 0.25, 0.8631], ["S", "2e", 0.6839, 0.25, 0.4508]], "relaxed_in": "r²SCAN", "starting_structure": "a calculated one from the Open Quantum Materials Database"}, "values": {"plasma_frequency_eV": 0.29, "rms_fermi_velocity_1e5_m_per_s": 2.36, "resistivity_times_mean_free_path_1e-16_ohm_m2": null, "lowest_plasma_frequency_eV": 0.05, "highest_plasma_frequency_eV": 0.46, "resistivity_times_mean_free_path_along_best_axis_1e-16_ohm_m2": 689, "resistivity_times_mean_free_path_along_worst_axis_1e-16_ohm_m2": null}, "ground_state": {"method": "r²SCAN", "program": "dft", "energy_above_hull_meV_per_atom": 95, "magnetic_order": "none"}, "notes_on_the_results": {"notes": ["The plasma frequency is 0.46 eV along b, 0.22 at 3° from a and 0.05 at 3° from the normal to the ab plane, with a root mean square of 0.29. On their own k-mesh, these sums have 0.013 states per eV and atom at the Fermi level.", "The resistivity times λ is 689 × 10⁻¹⁶ Ω m² along b, 2000 at 3° from a and 26000 at 3° from the normal to the ab plane, with a harmonic mean of 1500. A product of over 999 isn't given as a value, since it is only rough, and the k-mesh's noise can make it far too low.", "A plasma frequency under 0.2 eV may be mostly the k-mesh's noise.", "In this method it has few carriers, whose number rests on a slight overlap of the bands, so these figures are only rough.", "The remaining notes are on the crystal's structure and ground state.", "The crystal's relaxation moved far from the starting structure.", "The ground state's bands, in r²SCAN, touch or overlap only slightly, and that functional can close a real gap."]}, "run_times": {"this_property": ["r²SCAN single point with band energies, 13 runs (12 atoms, 168 k-points): from 7 s (bands at 80 k-points) to 33 s (bands at 1,122 k-points) on 16 vCPUs (AMD EPYC), summing to 4.7 min.", "BoltzTraP2, band interpolation and Boltzmann transport, 4 runs (12 atoms, 3 bands): from 2 s (80 irreducible k-points) to 12 s (1,616 irreducible k-points) on 4 vCPUs (AMD EPYC), summing to 19 s.", "BoltzTraP2, band interpolation and Boltzmann transport (12 atoms, 3 bands, 4,488 irreducible k-points): 50 s on 32 vCPUs (AMD EPYC).", "Together these used 1.7 vCPU-hours."]}}